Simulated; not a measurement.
{"formula": "MnFeZn2", "space_group": "Cmmm", "property": "electric field gradients and quadrupole couplings", "method": {"name": "r²SCAN", "program": "dft", "known_error": "In our tests on 74 crystals, none a known magnet or with a U, 83 quadrupole couplings lay typically 10% from the measured ones, but small ones can be far off, and in four salts with nearly degenerate d orbitals Fe's Mössbauer splittings were mostly 1.6 to 3 times too large."}, "notes": ["The gradients are for atoms at rest. Vzz is the tensor's principal value of largest size. A coupling is the size of eQVzz/h, for the isotope's tabulated quadrupole moment Q (Stone, IAEA, INDC(NDS)-0833, 2021).", "The gradients are those of the magnetic state, whose order, uneven filling of the orbitals or slight distortion can give a site a gradient or an asymmetry that the structure's symmetry forbids. Where it makes a site's atoms differ, the largest is given. An NQR line leaves out the hyperfine field of that order, which would split it.", "The remaining notes are on the crystal's structure and ground state.", "r²SCAN puts the magnetic metals Cr, Fe and Co too low in energy beside many of their compounds, so one that has been made can seem unstable, most of all where that element is among its competing phases.", "r²SCAN can give a metal moments that are too large, or that the real one lacks, and can choose the wrong order."], "caution": "Some of these results are doubtful; see the notes after them.", "structure": {"cell": {"a": 5.242, "b": 7.551, "c": 2.643}, "sites": [["Mn", "2a", 0, 0, 0], ["Fe", "2b", 0.5, 0, 0], ["Zn", "4f", 0.25, 0.25, 0.5]], "relaxed_in": "r²SCAN", "starting_structure": "a calculated one from the Alexandria database"}, "values": {"sites": {"Mn": {"Vzz_1e21_V_per_m2": 3.83, "asymmetry": 0.6, "Vzz_axis": "along b", "isotope": "55Mn", "quadrupole_coupling_size_MHz": 30.6, "highest_NQR_line_MHz": 8.64}, "Fe": {"Vzz_1e21_V_per_m2": 5.56, "asymmetry": 0.67}, "Zn": {"Vzz_1e21_V_per_m2": -3.91, "asymmetry": 0.04, "isotope": "67Zn", "quadrupole_coupling_size_MHz": 11.5, "highest_NQR_line_MHz": 3.46}}}, "ground_state": {"method": "r²SCAN", "program": "dft", "energy_above_hull_meV_per_atom": 37, "magnetic_order": "ferromagnetic"}, "notes_on_the_results": {"notes": ["By Löwdin's projections, Mn's d orbitals hold 5.87 electrons, and dxy + dx²−y² − (dxz + dyz)/2 − dz² is +0.06, with z along the axis of Vzz. These counts move charge from anions to cations, so they compare only between sites with like neighbours, and to about 0.03 electron. A positive imbalance makes Vzz more positive, but uneven p orbitals, which aren't counted, often outweigh it.", "At Fe and Zn, a coarser mesh of k-points may change the gradient by up to a quarter, or by 0.04 × 10²¹ V/m² where it is small."]}, "run_times": {"this_property": ["r²SCAN single point with electric field gradients, 2 runs (4 atoms, spin-polarised): 69 s (8,100 k-points) and 2.1 min (18,522 k-points) on 16 vCPUs (Intel Xeon).", "r²SCAN single point (4 atoms, 3,888 k-points, spin-polarised): 35 s on 16 vCPUs (Intel Xeon).", "Together these used 62 vCPU-minutes."]}}